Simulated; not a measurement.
{"formula": "Dy", "space_group": "P6_3/mmc", "property": "Bader charges", "method": {"name": "r²SCAN, with Bader's analysis of the density", "program": "our DFT code", "known_error": "In our tests on ten compounds of lanthanides with 4f in the core, our DFT code's charge on the lanthanide was 0.03 to 0.08 e higher than VASP's, and no other element's differed by more."}, "notes": ["A Bader charge is not an oxidation state: in a salt it's usually smaller, and in an alloy it also counts how the atoms share the space.", "Our own script averages the atoms' charges, and gives any maximum of the density on a bond between two like atoms of a non-metal or metalloid to those atoms.", "Electrons between the atoms, as in an electride, count as an atom's unless the density has a maximum there.", "The remaining notes are on the crystal's structure and ground state.", "Dy is calculated as trivalent, with its 4f electrons held in the core, so their moment and levels are left out. Its PAW file is pslibrary's, regenerated with an added f projector that was set by agreement with VASP."], "caution": "The crystal's structure or ground state is in some doubt; see the notes after the results.", "values": {"mean_charges_e": {"Dy": 0.01}, "mean_basin_volumes_Å3": {"Dy": 32.2}}, "structure": {"cell": {"a": 3.601, "c": 5.751}, "sites": [["Dy", "2c", "1/3", "2/3", 0.25]], "relaxed_in": "r²SCAN", "starting_structure": "a measured one from the Crystallography Open Database"}, "ground_state": {"method": "r²SCAN", "program": "our DFT code", "energy_above_hull_meV_per_atom": 0, "magnetic_order_without_4f_moments": "ferromagnetic", "kind_of_order_is_decided_in_this_method": false}, "notes_on_the_results": {"notes": ["The remaining notes are on the crystal's structure and ground state.", "The magnetic order is undecided, since the lowest states are too close to rank with confidence. DFT often gives a metal weak moments, outside its 4f shells, that the real one lacks, so this one's may not be real."]}, "run_times": {"this_property": ["Our DFT code, r²SCAN single point with Bader charges (2 atoms, 3,888 k-points, spin-polarised): 35 s on 4 vCPUs (AMD EPYC)."]}}